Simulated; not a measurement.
{"formula": "Rb2NiO2", "space_group": "I4/mmm", "property": "band gap", "method": {"name": "HSE06, without phonons or spin–orbit coupling", "program": "dft", "known_error": "In our tests on 44 magnetic insulators of 3d metals, HSE06 missed the measured gap, mostly an edge of absorption, by 0.7 eV on average, and was usually too wide."}, "notes": ["Whether the gap is direct is judged in the zone of the magnetic cell, which is twice as large as the crystal's primitive cell and folds its bands.", "Excitations within a partly filled d shell can absorb light far below this gap.", "The remaining notes are on the crystal's structure and ground state.", "r²SCAN+U can choose the wrong magnetic order, or give one to a crystal that really has none."], "caution": "The crystal's structure or ground state is in some doubt; see the notes after the results.", "structure": {"cell": {"a": 4.142, "c": 13.169}, "sites": [["Rb", "4e", 0, 0, 0.3458], ["Ni", "2a", 0, 0, 0], ["O", "4e", 0, 0, 0.1287]], "relaxed_in": "r²SCAN+U (U = 2.4 eV on Ni)", "starting_structure": "a measured one from the Crystallography Open Database"}, "values": {"band_gap_eV": 4.12, "gap_type": "indirect", "least_direct_gap_eV": 4.28, "sizes_of_the_largest_moments_within_atomic_spheres_μB": {"Ni": 1.42, "O": 0.26}}, "ground_state": {"method": "r²SCAN+U", "program": "dft", "energy_above_hull_meV_per_atom": 0, "band_gap_eV": 2.68, "magnetic_order": "antiferromagnetic"}, "notes_on_the_results": {"notes": ["The remaining notes are on the crystal's structure and ground state.", "Learned potentials relaxed some other structures of this formula and put them higher, and DFT didn't calculate them, so one may still be lower.", "The lowest calculated mixture of competing phases rests on the fitted energy of Ni, with which that metal's compounds are usually off by 0.1 eV for each of its atoms, and seldom by over 0.3. Alloys and other metal-rich compounds of Ni are left out in r²SCAN+U, and one of them might lower the mixture."]}, "run_times": {"this_property": ["HSE06 single point with band energies (10 atoms, 36 k-points, bands at 4 k-points, spin-polarised): 19 s on 16 vCPUs (Intel Xeon)."]}}